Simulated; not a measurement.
{"formula": "HfPd2Pt", "space_group": "Cmcm", "property": "plasma frequency and Fermi velocity", "method": {"name": "r²SCAN", "program": "The DFT code and BoltzTraP2 26.3.1", "known_error": "In our tests on 28 metals, its plasma frequencies missed the measured ones by 13% in the median and were mostly too high, most of all in the magnets Fe and FeSn, at 1.7 and 2.6 times the measured."}, "notes": ["BoltzTraP2 interpolated the bands from 682 irreducible k-points. The sums over the Fermi surface are at 300 K, without spin–orbit coupling. The plasma frequency is Drude's, unscreened. All electrons are taken to have one mean free path λ, which isn't calculated. Correlations that make electrons heavier are left out."], "values": {"plasma_frequency_eV": 3.38, "rms_fermi_velocity_1e5_m_per_s": 5.3, "resistivity_times_mean_free_path_1e-16_ohm_m2": 26.1, "lowest_plasma_frequency_eV": 2.77, "highest_plasma_frequency_eV": 4.09, "resistivity_times_mean_free_path_along_best_axis_1e-16_ohm_m2": 15.9, "resistivity_times_mean_free_path_along_worst_axis_1e-16_ohm_m2": 44.5}, "structure": {"cell": {"a": 5.612, "b": 9.801, "c": 4.626}, "sites": [["Hf", "4c", 0, 0.17, 0.25], ["Pd", "8g", 0.2479, 0.4201, 0.25], ["Pt", "4c", 0, 0.6665, 0.25]], "relaxed_in": "r²SCAN", "starting_structure": "a calculated one from the Alexandria database"}, "ground_state": {"method": "r²SCAN", "program": "dft", "energy_above_hull_meV_per_atom": 16, "magnetic_order": "none"}, "notes_on_the_results": {"notes": ["The plasma frequency is 4.09 eV along c, 3.14 along b and 2.77 along a, with a root mean square of 3.38. On their own k-mesh, these sums have 0.25 states per eV and atom at the Fermi level.", "The resistivity times λ is 15.9 × 10⁻¹⁶ Ω m² along c, 34.1 along b and 44.5 along a, with a harmonic mean of 26.1.", "The remaining notes are on the crystal's structure and ground state.", "The crystal lies 16 meV per atom above another structure of this formula, one from Alexandria in space group P4/mmm."]}, "run_times": {"this_property": ["r²SCAN single point with band energies (8 atoms, 360 k-points, bands at 115 k-points): 38 s on 4 vCPUs (Intel Xeon).", "r²SCAN single point with band energies, 4 runs (8 atoms, 360 k-points): from 10 s (bands at 320 k-points) to 24 s (bands at 283 k-points) on 16 vCPUs, summing to 60 s.", "BoltzTraP2, band interpolation and Boltzmann transport, 3 runs (8 atoms, 4 bands): from 9 s (115 irreducible k-points) to 12 s (682 irreducible k-points) on 4 vCPUs (AMD EPYC), summing to 31 s.", "Together these used 21 vCPU-minutes."]}}